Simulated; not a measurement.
{"reaction": "Bi(NMe2)3 + H2O → Bi(NMe2)2(OH) + HNMe2", "what": "Exchange of NMe2 in tris(dimethylamido)bismuth with H2O, in the gas", "ligands": {"NMe2": "dimethylamido", "OH": "hydroxo"}, "about": "Each species is calculated as one uncharged molecule in vacuum, in its lowest form found, whatever its form in a real solid, liquid or vapour. Molecules are chosen to fill series, and some have never been made.", "series": ["Exchange of NMe2 in M(NMe2)3 with H2O, in the gas", "Exchange of X in BiX3 with H2O, in the gas", "Exchange of NMe2 in Bi(NMe2)3 with a co-reactant, in the gas"], "method": {"program": "The DFT code, in Gaussian basis sets, with all electrons and scalar relativity (X2C).", "structures": "Shapes, conformers and spins were searched with the learned potential OrbMol-v2. The lowest few of each spin were then relaxed in PBE0-D3(BJ), which also gave the harmonic vibrations. That used x2c-TZVPPall on C and H, and the energies' basis on other atoms.", "energies": "Single points on those structures, each with a search for lower electronic states, in x2c-TZVPPall (quadruple zeta from K on) with added diffuse functions, and with no counterpoise correction. Open shells are unrestricted, and so is a singlet where that lowers it. Each species has the spin that is lowest in ωB97M-V, which is the main method. ωB97M(2) is a double hybrid.", "CCSD(T)": "On restricted Hartree–Fock orbitals, in x2c-TZVPPall, plus MP2's change on going to x2c-QZVPPall with added diffuse functions. Hf to Hg instead have cc-pwCVTZ-PP and cc-pwCVQZ-PP, with core potentials. The valence is correlated, with any shells just under it, and the rest is frozen. It isn't extrapolated to a complete basis.", "thermal_terms": "An ideal gas at 1 bar, of rigid rotors with PBE0-D3(BJ)'s unscaled harmonic vibrations. The entropy of modes under about 100 cm⁻¹ is damped by Grimme's formula. Only one conformer counts, so entropies and free energies of floppy molecules are rough. All the methods share these terms, and the spin–orbit shift.", "charges_and_bond_orders": "Intrinsic charges and spin populations come from the DFT code's own form of intrinsic atomic orbitals, and bond orders are Wiberg–Mayer indices in similar orbitals.", "spin_orbit_coupling": "Its shift is that of self-consistent two-component PBE0, in a triple-zeta basis with spin–orbit core potentials on heavy atoms. A light degenerate radical has its first-order lowering instead, and a free F, Cl or Br atom has its hydride's shift plus that lowering (an atom's from the DFT code's built-in PBE atom)."}, "check_against_measurements": "This reaction counts as unchecked, as the check had too few cases like it. On 30 measured exchange enthalpies (nearly all the mean, per ligand, of replacing all of a centre's halides, methyls or hydrides with HF or water), ωB97M-V is off by a mean of 5 kJ/mol (11%), and passes the marks that were set beforehand.", "check_of_the_search": "Of 139 random reactions that were searched again, with 2.5 times the effort and other random starts, 0 of 263 species and 2 of 32 saddles came out over 4 kJ/mol lower. The largest fall in a barrier was 41 kJ/mol (13%). The reaction enthalpies moved by a mean of 0.1 kJ/mol (0.04%). That leaves out 1 whose repeat hadn't ended.", "products_less_reactants": {"enthalpy_at_298_K_kJ_per_mol": {"ωB97M-V": -27.9, "PBE0-D3(BJ)": -24.5, "r²SCAN-D4": -30.8, "ωB97M(2)": -26.1, "CCSD(T)": -21.0}, "agreement": "The 5 values agree on its sign. They span 10 kJ/mol, or 35% of ωB97M-V's.", "its_parts_kJ_per_mol": {"ωB97M-V electronic energy": -32.7, "spin–orbit shift": 1.4, "PBE0-D3(BJ) zero-point energy": 7.4, "heating to 298 K": -3.9}, "PBE0-D3(BJ)_entropy_at_298_K_J_per_mol_K": 33, "ωB97M-V_Gibbs_energy_at_1_bar_kJ_per_mol": {"298 K": -38, "500 K": -45, "700 K": -53}, "D3(BJ)_dispersion's_part_of_PBE0's_value_kJ_per_mol": 12.7}, "barrier": {"path": "One step, in the reactant's spin, in which one molecule of the co-reactant binds to the centre, and passes a hydrogen to the leaving ligand's donor atom. No other mechanism was searched, and one may be faster. Any complex of the two reactants isn't calculated here. Where a Lewis acid meets a base such as NH3 or H2O, the barrier from their complex can be higher by 100 kJ/mol or more.", "search": "It's the lowest found in 32 tries with the learned potential OrbMol-v2, refined in PBE0-D3(BJ). Only the potential's own saddle, which lies close by, was followed downhill to both sides.", "check_against_measurements": "This kind of step is unchecked, as the check had no such case. A check on 9 measured activation energies (of β-hydride elimination from alkyls of B, Al and Ga, and of the decay of SiH4, Si2H6 and GeH4) missed its marks, as only 5 gave a saddle in PBE0. With ωB97M-V added for such saddles, 9 of the same cases give one, and ωB97M-V is off by a mean of 10 kJ/mol (6.3%), and most on Si2H6, whose saddle lies under its products. Its changes between like molecules are 83% off, and too few are clear for a verdict.", "from_the_separate_reactants_to_the_saddle_without_tunnelling": {"enthalpy_at_298_K_kJ_per_mol": {"ωB97M-V": 0.8, "PBE0-D3(BJ)": -7.1, "r²SCAN-D4": -14.6, "ωB97M(2)": 2.1, "CCSD(T)": 3.5}, "agreement": "The 5 values leave its sign open, as at least one is within 4 kJ/mol of zero. They span 18 kJ/mol.", "its_parts_kJ_per_mol": {"ωB97M-V electronic energy": 4.1, "spin–orbit shift": 1.9, "PBE0-D3(BJ) zero-point energy": -0.9, "heating to 298 K": -4.4}, "PBE0-D3(BJ)_entropy_at_298_K_J_per_mol_K": -147, "ωB97M-V_Gibbs_energy_at_1_bar_kJ_per_mol": {"298 K": 45, "500 K": 75, "700 K": 104}, "D3(BJ)_dispersion's_part_of_PBE0's_value_kJ_per_mol": -11.2}, "saddle_in_PBE0-D3(BJ)": {"imaginary_wavenumber_cm⁻¹": 820, "breaking": [{"bond": "O–H", "length_Å": 1.27, "order": 0.37}, {"bond": "Bi–N", "length_Å": 2.3, "order": 0.56}], "forming": [{"bond": "N–H", "length_Å": 1.215, "order": 0.49}, {"bond": "Bi–O", "length_Å": 2.591, "order": 0.2}], "moving_hydrogen's_intrinsic_charge_e": 0.32, "centre's_intrinsic_charge_e": 1.18, "atoms_Å": "Bi 0.000 0.000 0.000; C -0.009 -1.443 -2.680; N -0.464 -1.605 -1.318; C -0.299 -2.967 -0.859; H 1.022 -1.801 -2.833; H -0.057 -0.397 -2.984; H -0.652 -2.019 -3.358; H -0.537 -3.059 0.200; H -0.964 -3.628 -1.431; H 0.727 -3.342 -0.999; C -0.557 2.784 -1.235; N -0.899 1.396 -1.365; C -2.100 1.175 -2.117; H 0.344 2.910 -0.625; H -1.355 3.382 -0.766; H -0.347 3.243 -2.213; H -2.000 1.542 -3.150; H -2.972 1.690 -1.682; H -2.327 0.109 -2.167; C -3.060 -0.959 0.570; N -1.920 -0.343 1.219; C -2.280 0.844 1.966; H -3.743 -1.375 1.319; H -3.615 -0.234 -0.033; H -2.726 -1.760 -0.088; H -1.410 1.223 2.510; H -2.648 1.639 1.309; H -3.062 0.621 2.701; O -0.075 -1.704 1.950; H -1.181 -1.093 1.826; H 0.399 -1.581 2.772"}}, "rates": {"method": "Transition-state theory for this one path, with no tunnelling or recrossing, for a free precursor molecule in 100 Pa of the co-reactant. It's capped where the step or its reverse would outrun the collisions of hard spheres 5 Å across. Where the two bind by over about 90 kJ/mol, most of the precursor can be held as their complex, and reacts more slowly than this. It's the forward rate alone, in the high-pressure limit, so a small molecule at a reactor's pressure can be far slower, and a surface far faster. The rates aren't checked against measurements, and an error of 10 kJ/mol changes one 8-fold at 300 °C. The methods share their entropies, whose error can be tenfold too, and isn't in the spread.", "200 °C": {"log10_of_the_rate_per_s": {"ωB97M-V": 2.2, "PBE0-D3(BJ)": 3.0, "r²SCAN-D4": 3.9, "ωB97M(2)": 2.0, "CCSD(T)": 1.9}, "spread_across_methods_in_powers_of_ten": 2.0, "in_ωB97M-V": {"set_by": "the saddle", "ΔH_kJ_per_mol": 1, "log10_of_the_prefactor_of_exp(−ΔH/RT)_per_s": 2.3}}, "300 °C": {"log10_of_the_rate_per_s": {"ωB97M-V": 2.3, "PBE0-D3(BJ)": 3.0, "r²SCAN-D4": 3.7, "ωB97M(2)": 2.2, "CCSD(T)": 2.0}, "spread_across_methods_in_powers_of_ten": 1.6, "in_ωB97M-V": {"set_by": "the saddle", "ΔH_kJ_per_mol": 2, "log10_of_the_prefactor_of_exp(−ΔH/RT)_per_s": 2.4}}, "400 °C": {"log10_of_the_rate_per_s": {"ωB97M-V": 2.4, "PBE0-D3(BJ)": 3.0, "r²SCAN-D4": 3.5, "ωB97M(2)": 2.3, "CCSD(T)": 2.1}, "spread_across_methods_in_powers_of_ten": 1.4, "in_ωB97M-V": {"set_by": "the saddle", "ΔH_kJ_per_mol": 3, "log10_of_the_prefactor_of_exp(−ΔH/RT)_per_s": 2.6}}}, "species": [{"species": "Bi(NMe2)3", "name": "tris(dimethylamido)bismuth", "formula": "C6H18BiN3", "spin": "singlet", "starts_relaxed": {"by the learned potential": 32, "by DFT, until clearly higher": 3}, "in_PBE0-D3(BJ)": {"bonds_to_the_centre": [{"ligand": "NMe2", "count": 3, "distances_Å": {"Bi–N": 2.137}, "bond_order": 0.81, "relaxed_force_constant_N_per_m": 213, "ligand's_intrinsic_charge_e": -0.36}], "angles_degrees": {"N–Bi–N": [90, 106]}, "centre's_charge_e": {"intrinsic": 1.09, "Bader": 1.47}, "dipole_moment_D": 1.17, "highest_filled_level_eV": -5.55, "orbital_gap_eV": 4.94, "zero_point_energy_kJ_per_mol": 640.7, "entropy_at_298_K_J_per_mol_K": 519, "strongest_harmonic_infrared_bands_[cm⁻¹,km/mol]": [[967, 296], [2943, 551], [2959, 198], [2999, 250], [3013, 123]], "atoms_Å": "Bi 0.000 0.000 0.000; C 0.393 -1.686 -2.510; N -0.379 -1.662 -1.290; C -0.416 -2.952 -0.644; H 1.422 -2.059 -2.374; H 0.446 -0.687 -2.947; H -0.090 -2.346 -3.242; H -0.962 -2.889 0.300; H -0.938 -3.674 -1.285; H 0.583 -3.372 -0.438; C -0.365 2.731 -1.323; N -0.608 1.331 -1.552; C -1.806 1.092 -2.314; H 0.533 2.877 -0.714; H -1.199 3.244 -0.816; H -0.197 3.255 -2.274; H -1.708 1.516 -3.322; H -2.702 1.541 -1.858; H -1.978 0.019 -2.417; C -3.000 -0.778 0.443; N -1.761 -0.473 1.108; C -1.952 0.247 2.340; H -3.606 -1.455 1.060; H -3.612 0.116 0.244; H -2.804 -1.276 -0.508; H -0.991 0.491 2.803; H -2.511 1.189 2.215; H -2.511 -0.364 3.062"}}, {"species": "H2O", "name": "water", "formula": "H2O", "smiles": "O", "spin": "singlet"}, {"species": "Bi(NMe2)2(OH)", "name": "bis(dimethylamido)(hydroxo)bismuth", "formula": "C4H13BiN2O", "spin": "singlet", "starts_relaxed": {"by the learned potential": 32, "by DFT, until clearly higher": 2}, "in_PBE0-D3(BJ)": {"bonds_to_the_centre": [{"ligand": "NMe2", "count": 1, "distances_Å": {"Bi–N": 2.138}, "bond_order": 0.8, "relaxed_force_constant_N_per_m": 214, "ligand's_intrinsic_charge_e": -0.37}, {"ligand": "NMe2", "count": 1, "distances_Å": {"Bi–N": 2.118}, "bond_order": 0.85, "relaxed_force_constant_N_per_m": 215, "ligand's_intrinsic_charge_e": -0.36}, {"ligand": "OH", "count": 1, "distances_Å": {"Bi–O": 2.072}, "bond_order": 0.73, "relaxed_force_constant_N_per_m": 256, "ligand's_intrinsic_charge_e": -0.51}], "angles_degrees": {"N–Bi–N": [90], "N–Bi–O": [90, 102]}, "centre's_charge_e": {"intrinsic": 1.23, "Bader": 1.57}, "dipole_moment_D": 1.89, "highest_filled_level_eV": -5.89, "orbital_gap_eV": 5.13, "zero_point_energy_kJ_per_mol": 461.8, "entropy_at_298_K_J_per_mol_K": 470, "strongest_harmonic_infrared_bands_[cm⁻¹,km/mol]": [[544, 74], [965, 170], [2945, 303], [2963, 198], [3016, 201]], "atoms_Å": "Bi 0.000 0.000 0.000; C 0.575 -1.376 2.684; N 1.235 -0.919 1.483; C 2.179 -1.889 0.979; H -0.169 -0.646 3.009; H 0.075 -2.352 2.567; H 1.307 -1.488 3.493; H 2.992 -2.032 1.702; H 2.629 -1.537 0.048; H 1.736 -2.882 0.796; C -1.706 2.308 1.030; N -0.604 1.460 1.410; C 0.396 2.155 2.180; H -1.394 3.208 0.478; H -2.422 1.765 0.406; H -2.251 2.648 1.921; H -0.026 2.491 3.136; H 1.232 1.488 2.401; H 0.789 3.045 1.665; O 1.672 0.871 -0.859; H 2.305 1.083 -0.167"}}, {"species": "HNMe2", "name": "dimethylamine", "formula": "C2H7N", "smiles": "CNC", "spin": "singlet"}], "run_times": ["search over shapes, conformers and spins, with the learned potential OrbMol-v2, 4 runs (3 to 28 atoms): 13 to 264 s each on 4 vCPUs (AMD EPYC).", "PBE0-D3(BJ) relaxations and vibrations, in the DFT code (28 atoms): 449 s on 16 vCPUs (AMD EPYC).", "single points in four functionals, with PBE0's charges and bond orders, in the DFT code, 2 runs (28 to 31 atoms): 146 to 173 s each on 16 vCPUs (AMD EPYC).", "PBE0-D3(BJ) relaxations and vibrations, in the DFT code, 2 runs (3 to 10 atoms): 7 to 17 s each on 4 vCPUs (AMD EPYC).", "single points in four functionals, with PBE0's charges and bond orders, in the DFT code, 2 runs (3 to 10 atoms): 13 to 28 s each on 4 vCPUs (AMD EPYC).", "PBE0-D3(BJ) relaxations and vibrations, in the DFT code (21 atoms): 402 s on 8 vCPUs (AMD EPYC).", "single points in four functionals, with PBE0's charges and bond orders, in the DFT code (21 atoms): 180 s on 8 vCPUs (AMD EPYC).", "PBE0 single points without and with spin–orbit coupling, in the DFT code, 2 runs (21 to 28 atoms): 14 to 25 s each on 8 vCPUs (AMD EPYC).", "CCSD(T) in a triple-zeta basis, and MP2 in a quadruple-zeta one, in the DFT code, 2 runs (28 to 31 atoms): 37 to 63 s each on one H200.", "PBE0 single points without and with spin–orbit coupling, in the DFT code, 2 runs (3 to 10 atoms): 3 to 4 s each on 4 vCPUs (AMD EPYC).", "CCSD(T) in a triple-zeta basis, and MP2 in a quadruple-zeta one, in the DFT code (3 atoms): 3 s on 4 vCPUs (AMD EPYC).", "CCSD(T) in a triple-zeta basis, and MP2 in a quadruple-zeta one, in the DFT code (21 atoms): 381 s on 32 vCPUs (AMD EPYC).", "CCSD(T) in a triple-zeta basis, and MP2 in a quadruple-zeta one, in the DFT code (10 atoms): 11 s on 8 vCPUs (AMD EPYC).", "search for the saddle point, with the learned potential OrbMol-v2 (31 atoms): 1,013 s on 4 vCPUs (AMD EPYC).", "PBE0-D3(BJ) saddle search and vibrations, in the DFT code (31 atoms): 323 s on 16 vCPUs (AMD EPYC).", "PBE0 single points without and with spin–orbit coupling, in the DFT code (31 atoms): 29 s on 16 vCPUs (AMD EPYC)."]}